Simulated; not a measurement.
{"property": "capture of carriers at a defect's level", "host": "bixbyite In₂O₃", "formula": "In2O3", "space_group": "Ia-3", "defect": "Ga on a site of In next to a vacancy of In", "symbol": "Ga_In–v_In", "level": "(0/-1)", "lies_on": "site 2 of In's 2 kinds (6 O at a mean 2.19 Å in the crystal) and site 2 of In's 2 kinds (6 O at a mean 2.19 Å in the crystal)", "series": ["Capture at the levels of Ga_In–v_In in bixbyite In₂O₃", "Capture at the (0/-1) level of Ga_In in bixbyite In₂O₃, alone and with a neighbouring defect", "Capture at the (0/-1) level of v_In in bixbyite In₂O₃, alone and with a neighbouring defect"], "method": "Every value is calculated by DFT, and not measured, in our plane-wave PAW DFT code. Each is under its method's name: the screened hybrid HSE06; DD-r²SCAN, which is r²SCAN with a share of 1/ε∞ = 0.232 of unscreened exact exchange; the middle-range hybrid HISS; or plain r²SCAN, whose gap is too narrow. The cell has 160 sites, on r²SCAN's lattice, with one mean-value k-point and smooth cutoffs centred on 510 eV (HSE06 and HISS) and 540 eV (DD-r²SCAN and r²SCAN). Each charge's start came from a search of many sites, shapes and spins in r²SCAN and HSE06, on an earlier build. HSE06 relaxed those starts. To find two states that a downhill path joins, one charge's structure is then given the other charge and relaxed. Each method relaxed both states at those spins, and followed each along the line through the minima, with closed shells kept unpolarised. Lower electronic states were searched for at both minima's structures, and not at the other points. The points take a looser SCF tolerance than the default, which moved a test's energy by under 0.2 meV. Where the carrier leaves its orbital on the defect, the difference of the two curves is extended as a straight line. Levels have Kumagai and Oba's correction (Phys. Rev. B 89, 195205), and count from that method's own band edges. The ions beyond the cell are added, as a second vibration that a point charge displaces, to the relaxation energies, Huang–Rhys factors, light, barriers and cross-sections. Cross-sections follow Alkauskas, Yan and Van de Walle (Phys. Rev. B 90, 075202), on each method's anharmonic curves. All take HSE06's electron–phonon coupling with the bands within 26 meV of the edge, uncorrected for the cell's charge, and a point charge's Sommerfeld factor at HSE06's harmonic mean mass. That analysis is by our own code. There is no spin–orbit coupling, dispersion term, vibrational entropy or narrowing of the gap by vibrations.", "lab_check": {"result": "This kind missed most of the marks that were set before it was compared with measurements. Only its levels passed. The figures are HSE06's, mostly for Si, Ge and GaN, and no gate oxide or silicon nitride was checked.", "levels": "Passed in HSE06 and DD-r²SCAN, and missed in the other two. 55 of 57 were found, and missed by 0.13 eV on average (10% of the gap), and by up to 0.67. DD-r²SCAN's missed by 0.13, HISS's by 0.18 and r²SCAN's by 0.28. Differences within a host missed by 0.14 eV, which is 90% of their mean size, though those over 0.2 eV had the right sign in 93% of pairs. The only three in oxides (Ga₂O₃ and ZnO) were all about 0.4 eV too shallow (34 to 71% of their depth). HSE06's gaps of GaN and AlN are 8% too narrow, and the other hybrids' 5 to 16% too wide. Oxides' gaps may be further off.", "relaxation_energies": "Missed. 20 were too large by 0.17 eV on average (53% of the measured mean), as an offset and not a factor, and the other hybrids' were larger still. In GaN about 0.07 eV of that comes from how the measured ones are defined. Changes within a host were good to 28%, and those over 0.1 eV had the right sign in 96% of pairs. Ten phonon energies were 37% too low, largely as they leave out the ions beyond the cell.", "light": "Missed. All 16 energies were too low, by 0.45 eV on average (17%; DD-r²SCAN's missed by 12% and HISS's by 11%) and by up to 1.3 in ZnO, though changes over 0.2 eV within a host all had the right sign. Ten widths in GaN were within 11% on average, but their order was unreliable.", "cross_sections": "Missed badly. 30 of 44 got a value. The 16 that release under three times their relaxation energy were off by a median factor of 10, and by up to 10⁵. The other 14 were off by a median factor of about 6,000, and by up to 10¹⁰ or more, nearly all too low, as were all 7 at attractive centres.", "barriers": "Missed. The cross-sections' own had a value for only 11, which missed by 0.02 eV on average, or as much as their size. Of the 16 classical barriers on the curves, 8 were under 0.1 eV, and the rest were 0.12 to 2.3 eV. So a high barrier or a small cross-section here doesn't show that the real capture is slow."}, "known_error": "A random sample, of 69 levels of 25 defects, was repeated in HSE06 in a cell about twice as large, at one k-point. In gaps over 2 eV the levels moved by 0.3% of the gap on average, the relaxation energies by 1.5% of their mean and the barriers by 5% of theirs. In narrower gaps those were 1.3%, 7% and 27%, the last mostly in a few cases. Cross-sections typically moved under twofold, but at worst by over 10⁵ (in Ge). By the later, fuller set of those repeats, about one in nine distances between the minima, and one in seven Huang–Rhys factors, moved by 10% or more. Searching 26 crossings in all coordinates changed their barriers by about 20% of their mean, and lowered 5 by over 0.1 eV. In a small cell, VASP's HSE06 repeated 172 sums of the two relaxation energies to 0.3% of their mean in the wider gaps, and to 0.5% in the narrower. In one more it ended in another electronic state, and was 55% higher. A barrier that rests on an extended curve is rough. Searching 61 defects again, with three times the random moves, found a lower state at 7 of their 183 stable charges (4%).", "definitions": "Q is the mass-weighted distance along the straight line from the higher charge's minimum (x = 0) to the lower's (x = 1). A charge's relaxation energy is its energy at the other's structure above its own minimum. Its phonon energy is from the cell's curvature along Q about that minimum, and its Huang–Rhys factor counts the phonons in its relaxation. A barrier on the curves is the least classical energy at which the two states meet, with the carrier at its band's edge. Tunnelling or a crossing off the line can make a real activation energy far lower, and a repulsive centre's field adds to it. Marcus's is (released − λ)²/4λ, for the mean relaxation energy λ, where the two are within twofold. A capture is inverted if it releases more than the final charge's relaxation energy. Light's energies are vertical ones, between the level and that band's edge. They're given where they lie in the gap and both charges keep the carrier on the defect, and don't show that it glows. A width is at half height, for a Gaussian. It takes one vibration along the line for all those in the cell, and so is narrower than they would give wherever soft and stiff ones both take part. A cross-section is for direct capture by many phonons alone, into one final structure, and is the coefficient over √(3kT/m), with the density-of-states mass. It leaves out capture through excited or hydrogen-like states, other vibrations, Auger capture and light, so a real one can be far larger. The carrier is taken to be in its band, though many oxides trap holes by themselves. A host's atom between the sites, with an empty site beside it, has sometimes just swung aside by about 1 Å, with its bonds whole. A small v is a vacancy.", "notes_with_values_in_HSE06_unless_they_name_another_method": ["In this host HSE06 traps a hole with no defect, about 0.12 eV from its band's edge. So a defect binds one only by as much as its level is deeper than that.", "Some of these results are doubtful; see the notes after them."], "band_gap_eV": {"HSE06": 2.6, "DD-r²SCAN": 3.52, "HISS": 3.55, "r²SCAN": 1.67}, "level_above_valence_band_eV": {"HSE06": 2.21, "DD-r²SCAN": 2.67, "HISS": 2.69, "r²SCAN": 1.4}, "distance_between_the_minima_u½Å": {"HSE06": 3.38, "DD-r²SCAN": 3.34, "HISS": 3.36, "r²SCAN": 3.28}, "longest_move_of_an_atom_Å": {"HSE06": 0.14, "DD-r²SCAN": 0.14, "HISS": 0.14, "r²SCAN": 0.14}, "part_of_each_relaxation_energy_from_ions_beyond_the_cell_eV": 0.22, "states": [{"charge": 0, "net_spin_μB": 1, "structure_in_HSE06": "One Ga lies on a 6-fold site of In, with 5 O at 1.88 to 2.12 Å. A 6-fold site of In is empty, 3.52 Å from the Ga. Of the host's other atoms, these have drawn together: O–O from 2.96 to 1.30 Å. Of the host's other atoms, these have drawn apart: In–O from 2.23 to 3.12 Å.", "relaxation_energy_eV": {"HSE06": 1.4, "DD-r²SCAN": 1.49, "HISS": 1.6, "r²SCAN": 0.98}, "phonon_energy_meV": {"HSE06": 31, "DD-r²SCAN": 33, "HISS": 33, "r²SCAN": 29}, "Huang_Rhys_factor": {"HSE06": 41.0, "DD-r²SCAN": 42.0, "HISS": 44.0, "r²SCAN": 29.0}}, {"charge": -1, "net_spin_μB": 0, "structure_in_HSE06": "One Ga lies on a 6-fold site of In, with 5 O at 1.88 to 2.12 Å. A 6-fold site of In is empty, 3.50 Å from the Ga. Of the host's other atoms, these have drawn together: O–O from 2.96 to 1.46 Å. Of the host's other atoms, these have drawn apart: In–O from 2.23 to 3.03 Å.", "relaxation_energy_eV": {"HSE06": 1.44, "DD-r²SCAN": 1.54, "HISS": 1.61, "r²SCAN": 1.17}, "phonon_energy_meV": {"HSE06": 31, "DD-r²SCAN": 32, "HISS": 33, "r²SCAN": 29}, "Huang_Rhys_factor": {"HSE06": 43.0, "DD-r²SCAN": 44.0, "HISS": 46.0, "r²SCAN": 36.0}}], "electron_capture": {"reaction": "Ga_In–v_In(0) + e⁻ → Ga_In–v_In(-1)", "centre": "neutral", "energy_released_eV": {"HSE06": 0.4, "DD-r²SCAN": 0.85, "HISS": 0.85, "r²SCAN": 0.27}, "barrier_on_the_curves_eV": {"DD-r²SCAN": 0.08, "HISS": 0.09}, "Marcus's_barrier_eV": {"HSE06": 0.19, "DD-r²SCAN": 0.07, "HISS": 0.09, "r²SCAN": 0.15}, "absorbed_light_that_frees_the_carrier_eV": {"HSE06": 1.8, "DD-r²SCAN": 2.33, "HISS": 2.45, "r²SCAN": 1.24}, "direct_multiphonon_cross_section_at_300_K_cm²": {"HSE06": 2.6e-19, "DD-r²SCAN": 2.9e-17, "HISS": 1.9e-17, "r²SCAN": 2.8e-19}, "its_range_among_the_hybrids_in_decades": 2.0, "in_HSE06": {"coupling_eV_per_u½Å": 0.0078, "coupling_taken_at": "Ga_In–v_In(-1)", "Sommerfeld_factor_at_300_K": 1.0, "coefficient_at_300_K_cm³_per_s": 6.5e-12, "cross_section_cm²": {"150 K": 4.1e-21, "450 K": 1.6e-18}, "its_activation_energy_near_300_K_eV": 0.13}}, "hole_capture": {"reaction": "Ga_In–v_In(-1) + h⁺ → Ga_In–v_In(0)", "centre": "attractive", "energy_released_eV": {"HSE06": 2.21, "DD-r²SCAN": 2.67, "HISS": 2.69, "r²SCAN": 1.4}, "barrier_rests_on_an_extended_curve_in": "HSE06, DD-r²SCAN, HISS and r²SCAN", "barrier_on_the_curves_eV": {"r²SCAN": 0.09}, "Marcus's_barrier_eV": {"HSE06": 0.11, "DD-r²SCAN": 0.22, "HISS": 0.18, "r²SCAN": 0.03}, "emitted_light_eV": {"HSE06": 0.81, "DD-r²SCAN": 1.19, "HISS": 1.09, "r²SCAN": 0.43}, "its_width_at_0_K_eV": {"HSE06": 0.49, "DD-r²SCAN": 0.52, "HISS": 0.55}, "doubts_on_the_cross_section": "An attractive centre often captures much faster through its hydrogen-like states. A value over 8.5e-15 cm² passes what s-wave scattering allows at 300 K, so it only shows that the capture is very fast.", "direct_multiphonon_cross_section_at_300_K_cm²": {"HSE06": 2.9e-15, "DD-r²SCAN": 7.4e-17, "HISS": 2.8e-16, "r²SCAN": 2.3e-14}, "its_range_among_the_hybrids_in_decades": 1.6, "in_HSE06": {"coupling_eV_per_u½Å": 0.0085, "coupling_taken_at": "Ga_In–v_In(0)", "Sommerfeld_factor_at_300_K": 33.0, "coefficient_at_300_K_cm³_per_s": 1.5e-08, "cross_section_cm²": {"150 K": 1.6e-15, "450 K": 4.9e-15}, "its_activation_energy_near_300_K_eV": 0.03}}, "agreement_between_methods": {"the_level_lies": {"in the gap's upper half": "HSE06, DD-r²SCAN, HISS and r²SCAN"}, "the_lower_barrier_on_the_curves_is": {"the hole's": "HSE06 and r²SCAN", "the electron's": "DD-r²SCAN and HISS"}, "the_electron's_capture_is": {"not inverted": "HSE06, DD-r²SCAN, HISS and r²SCAN"}, "the_hole's_capture_is": {"inverted": "HSE06, DD-r²SCAN, HISS and r²SCAN"}, "range_of_λ_among_the_hybrids_as_percent_of_its_mean": 12}, "atoms_in_HSE06": {"orbital_that_takes_the_carrier": "By Löwdin's projections at x = 0.5 and one k-point, which can make like atoms differ, it has 45% on O1 (mostly p) and 41% on O4 (mostly p), and 1% on the half of the atoms that is furthest from the defect.", "bonds_and_near_distances_that_change_most_Å_from_0_to_-1": ["In4–O4 2.479 → 2.277", "O4–In3 2.446 → 2.246", "In1–O1 2.456 → 2.257", "O1–In2 2.489 → 2.292", "O2–O4 4.020 → 4.213", "O1–O4 1.298 → 1.458", "O8–O1 3.988 → 4.142", "O4–O10 3.653 → 3.794", "In2–O11 2.167 → 2.244"], "shortest_distances_between_a_vacancy's_neighbours_Å": ["O–O 1.30 → 1.46 (2.96 in the perfect crystal)", "O–O 3.07 → 3.10 (2.83 in the perfect crystal)", "O–O 3.09 → 3.12 (2.81 in the perfect crystal)", "O–O 3.14 → 3.18 (2.83 in the perfect crystal)", "O–O 3.15 → 3.19 (2.81 in the perfect crystal)", "O–O 3.22 → 3.32 (2.81 in the perfect crystal)"], "columns": "atom | place at x = 0, in Å from the defect's middle | move to x = 1, in Å | moments at x = 0 and 1, in μB | Bader charges likewise", "nearest_atoms": ["Ga1 | 0.11 -1.16 1.32 | -0.01 0.01 -0.01 | 0.00 0.00 | 1.97 1.97", "O1 | 1.66 0.76 -0.88 | 0.07 -0.03 0.05 | 0.48 0.00 | -0.38 -0.69", "O2 | -1.14 -0.49 0.08 | -0.06 -0.02 0.02 | 0.01 0.00 | -1.30 -1.30", "O3 | -0.81 -2.58 2.18 | 0.00 0.00 0.01 | 0.00 0.00 | -1.33 -1.33", "O4 | 1.68 1.63 -1.84 | 0.09 0.06 -0.08 | 0.45 0.00 | -0.41 -0.72", "O5 | 1.31 -2.33 0.26 | -0.02 0.01 0.00 | 0.00 0.00 | -1.32 -1.32", "O6 | 1.66 -0.33 2.30 | -0.01 0.01 -0.02 | 0.00 0.00 | -1.32 -1.32", "O7 | -0.94 0.10 2.67 | -0.01 0.01 0.00 | 0.00 0.00 | -1.32 -1.32", "O8 | -1.33 2.71 -2.65 | -0.07 0.01 -0.01 | 0.01 0.00 | -1.28 -1.28", "O9 | -1.00 -0.31 -3.06 | -0.04 -0.01 -0.01 | 0.00 0.00 | -1.28 -1.28", "O10 | -1.01 2.63 0.43 | -0.04 0.01 0.01 | 0.00 0.00 | -1.28 -1.28", "In1 | 2.79 1.21 1.26 | -0.05 0.01 -0.13 | 0.00 0.00 | 1.96 1.96", "In2 | 2.81 -1.44 -1.04 | -0.06 0.13 0.01 | 0.00 0.00 | 1.96 1.97", "In3 | 2.85 1.08 -3.92 | -0.03 0.00 0.10 | 0.00 0.00 | 1.96 1.97", "In4 | 2.87 3.79 -1.57 | -0.04 -0.11 -0.03 | 0.00 0.00 | 1.96 1.97", "O11 | 4.11 -2.96 -0.20 | -0.02 0.03 -0.01 | 0.00 0.00 | -1.31 -1.31"]}, "curves_in_HSE06": {"columns": "x | Q in u½Å | the cell's energy in eV above its own minimum, of Ga_In–v_In(0) | of Ga_In–v_In(-1). Brackets mark a point that the curve leaves out, as one charge's electrons are changing their state there or before it, and a dash one that wasn't obtained.", "points": ["-1.27 | -4.28 | 2.519 | –", "-0.96 | -3.24 | 1.423 | (3.494)", "-0.65 | -2.19 | 0.619 | (2.689)", "-0.33 | -1.12 | 0.153 | (1.950)", "0.00 | 0.00 | 0.000 | 1.219", "0.25 | 0.85 | 0.081 | 0.704", "0.50 | 1.69 | 0.316 | 0.316", "0.75 | 2.54 | 0.690 | 0.080", "1.00 | 3.38 | 1.178 | 0.000", "1.33 | 4.51 | (1.858) | 0.145", "1.67 | 5.66 | – | 0.610", "2.01 | 6.80 | – | 1.413", "2.35 | 7.96 | – | 2.616"]}, "host_crystal": {"primitive_cell_Å": ["5.0785 5.0785 5.0785", "5.0785 -5.0785 -5.0785", "-5.0785 5.0785 -5.0785"], "supercell_matrix": [[-1, 1, 0], [-1, -1, -2], [-1, -2, -1]], "nearest_image_Å": 14.4, "means_over_directions_in_r²SCAN": {"optical_permittivity": 4.31, "static_permittivity": 10.5, "mean_longitudinal_optical_phonon_meV": 70}, "masses_of_one_band_and_valley_in_HSE06": {"electron": {"density_of_states": 0.22, "harmonic_mean": 0.22}, "hole": {"density_of_states": 5.0, "harmonic_mean": 4.4}}}, "notes_on_the_results": {"notes_with_values_in_HSE06_unless_they_name_another_method": ["At the other charge's structure Ga_In–v_In(-1) has a lower electronic state than the one whose values are given: by 0.11 eV in HSE06 (net spin 0 μB) and 0.08 eV in r²SCAN (net spin 0 μB)."]}, "run_times": ["HSE06 relaxation and search for lower electronic states in our DFT code, 3 runs (159 atoms): 24 to 34 s each on one H100.", "HSE06 in our DFT code: both charges' relaxations, the points of both curves, and the searches for lower electronic states (159 atoms): 337 s on one H100.", "HSE06 relaxation of the perfect supercell, and band edges in the primitive cell, in our DFT code (160 atoms): 18 s on one H200.", "HSE06 electron–phonon couplings with the band edges in our DFT code (159 atoms): 241 s on one H100.", "DD-r²SCAN in our DFT code: both charges' relaxations, the points of both curves, and the searches for lower electronic states (159 atoms): 272 s on one H100.", "DD-r²SCAN relaxation of the perfect supercell, and band edges in the primitive cell, in our DFT code (160 atoms): 17 s on one H100.", "HISS in our DFT code: both charges' relaxations, the points of both curves, and the searches for lower electronic states (159 atoms): 267 s on one H100.", "HISS relaxation of the perfect supercell, and band edges in the primitive cell, in our DFT code (160 atoms): 38 s on one H200.", "r²SCAN in our DFT code: both charges' relaxations, the points of both curves, and the searches for lower electronic states (159 atoms): 1,035 s on 32 vCPUs (AMD EPYC 9755).", "r²SCAN relaxation of the perfect supercell, and band edges in the primitive cell, in our DFT code (160 atoms): 28 s on 32 vCPUs (AMD EPYC)."]}